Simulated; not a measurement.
{"formula": "FeInNpO6", "space_group": "P4_2nm", "property": "relaxed structure and formation energy", "method": {"name": "r²SCAN+U (U = 2.5 eV on Fe and 1 eV on Np)", "program": "dft", "known_error": "On 18 oxides and halides of Np and Pu in our tests, each left out of the fit of its elements' energies, it missed measured formation enthalpies by 0.04 eV per atom on average, but, partly against estimated enthalpies, it put some halides 0.05 to 0.27 too low."}, "notes": ["A learned potential took the relaxation's first steps, and DFT finished it. No distortion of lower symmetry was looked for, except any that an order of spins or orbitals brings, so the crystal may be unstable against one.", "The values with spin–orbit coupling rest on a further run, with no atom moved and the spins started along c. All the others leave it out.", "The hull is built from a list of measured and predicted phases of these elements, in the same method. Most of those were relaxed by a learned potential and then loosely by DFT, which in a few left the potential's cell as it was.", "The energies of the metals with a U, and of O₂, F₂ and Cl₂, each have a shift that is fitted to measured formation enthalpies.", "A label such as O1 counts that element's sites, in the structure's order.", "The formation energy is relative to Fe's fitted energy, tetragonal In, Np's fitted energy and O₂'s fitted energy.", "Our list of phases has no other structure of this formula, so none was compared.", "The moments on neptunium are the spins alone, without the orbital moment, which opposes the spin and is usually as large or larger. The real moments on neptunium, and their order, may be quite different, or they may vanish.", "Neptunium has no stable isotope, so this crystal is radioactive.", "The formation energy isn't corrected for spin–orbit coupling.", "In our tests on oxides, the gap in r²SCAN with a U missed measured ones by 0.5 eV on average, and was about as often too wide as too narrow.", "r²SCAN+U can choose the wrong magnetic order, or give one to a crystal that really has none."], "caution": "Some of these results are doubtful; see the notes after them.", "values": {"formation_energy_eV_per_atom": -2.259, "energy_above_hull_meV_per_atom": 17, "band_gap_eV": 1.92, "gap_is_direct": true, "least_direct_gap_eV": 1.92, "density_g_per_cm3": 7.42, "volume_Å3_per_atom": 12.52, "magnetic_order": "ferromagnetic", "kind_of_order_is_decided_in_this_method": true, "net_moment_μB_per_formula_unit": 6.0, "band_gap_with_spin_orbit_eV": 1.84, "dimensions_of_bonding": 3, "is_polar": true, "nearest_neighbours_Å": {"Fe–O": 2.03, "Np–O": 2.07, "In–O": 2.14}, "neighbours": {"Fe": "6 O (4 at 2.03 and 2 at 2.04 Å) [FeO₆ octahedron, angles 78 to 99°]", "In": "6 O (2 at 2.14, 2 at 2.15 and 2 at 2.18 Å) [InO₆ octahedron, angles 77 to 102°]", "Np": "6 O (4 at 2.07 and 2 at 2.08 Å) [NpO₆ octahedron, angles 76 to 99°]", "O1": "1 Fe at 2.04 Å, 1 Np at 2.07 Å and 1 In at 2.14 Å", "O2": "1 Fe at 2.03 Å, 1 Np at 2.08 Å and 1 In at 2.15 Å", "O3": "1 Fe at 2.03 Å, 1 Np at 2.07 Å and 1 In at 2.18 Å"}, "shortest_distances_of_other_pairs_Å": {"Fe–In": 3.19, "In–Np": 3.21, "Fe–Np": 3.22}, "lowest_mixture_of_other_formulas": [{"formula": "NpO3", "space_group": "I4/mcm", "share_of_atoms": 0.444, "formation_energy_eV_per_atom": -2.846, "structure_is_by_analogy": true}, {"formula": "Fe2O3", "space_group": "R-3c", "share_of_atoms": 0.278, "formation_energy_eV_per_atom": -1.703, "structure_is_from": "the Materials Project"}, {"formula": "In2O3", "space_group": "Ia-3", "share_of_atoms": 0.278, "formation_energy_eV_per_atom": -1.94, "structure_is_from": "the Materials Project"}], "energy_above_that_mixture_meV_per_atom": 17}, "structure": {"cell": {"a": 4.841, "c": 9.62}, "sites": [["Fe", "2a", 0, 0, 0], ["In", "2a", 0, 0, 0.3318], ["Np", "2a", 0, 0, 0.6653], ["O", "4c", 0.187, 0.187, 0.8348], ["O", "4c", 0.1968, 0.1968, 0.1572], ["O", "4c", 0.2039, 0.2039, 0.5065]], "relaxed_in": "r²SCAN+U (U = 2.5 eV on Fe and 1 eV on Np)", "before_relaxation": {"source": "a calculated one from the Alexandria database", "space_group": "P4_2nm", "cell": {"a": 4.9, "c": 9.677}, "sites": [["Fe", "2a", 0, 0, 0], ["In", "2a", 0, 0, 0.3314], ["Np", "2a", 0, 0, 0.6649], ["O", "4c", 0.186, 0.186, 0.834], ["O", "4c", 0.1977, 0.1977, 0.1566], ["O", "4c", 0.2035, 0.2035, 0.5071]]}}, "notes_on_the_results": {"notes": ["Through its 6 O, Fe shares edges with 1 In and 1 Np, and corners with 4 In and 4 Np. Through its 6 O, In shares edges with 1 Fe and 1 Np, and corners with 4 Fe and 4 Np. Through its 6 O, Np shares edges with 1 Fe and 1 In, and corners with 4 Fe and 4 In.", "Occupations of the d and f shells' natural orbitals, out of 1 for each spin, with U = 2.5 eV on Fe and 1 eV on Np: Fe, majority 1.00 × 2, 0.99 × 2, 0.98 and minority 0.26, 0.24, 0.09 × 2, 0.07; Np, majority 1.00, 0.38, 0.37 × 2, 0.15, 0.13, 0.12 and minority 0.26, 0.24, 0.23, 0.14, 0.11, 0.09, 0.01. These 5f orbitals are found without spin–orbit coupling, which would mix them, so the real states are combinations of them.", "The electrons with a U may settle in several states, and this is the lowest that a search found in this cell.", "The band gap is direct, at Γ. Both edges of the gap belong to the majority spin."]}, "run_times": {"relaxation_and_ground_state": ["The learned potential PET-OMat, first guess at the structure, which DFT may not use (18 atoms): 9 s on 4 vCPUs (AMD EPYC).", "r²SCAN+U single point, 15 runs: from 15 s (18 atoms, 75 k-points, light settings) to 1.7 min (36 atoms, 32 k-points, spin-polarised, light settings) on 4 vCPUs (Intel Xeon), summing to 14 min.", "r²SCAN+U single point, 11 runs (spin-polarised): from 34 s (18 atoms, 196 k-points) to 2.7 min (36 atoms, 98 k-points) on 16 vCPUs (Intel Xeon), summing to 12 min.", "r²SCAN+U search for the lowest filling of the orbitals, 2 runs (18 atoms, 18 k-points, spin-polarised, light settings): 21 s to 4.7 min each on 4 vCPUs (Intel Xeon).", "r²SCAN+U relaxation (18 atoms, 75 k-points, spin-polarised, 9 steps): 1.8 min on 16 vCPUs (Intel Xeon).", "r²SCAN+U single point with band energies, 2 runs (18 atoms, 196 k-points, spin-polarised): 23 s (bands at 3 k-points) and 38 s (bands at 46 k-points) on 16 vCPUs (Intel Xeon).", "r²SCAN+U single point with band energies (18 atoms, 32 k-points, bands at 14 k-points, spin-polarised): 78 s on 4 vCPUs (Intel Xeon).", "r²SCAN+U+SOC single point with band energies (18 atoms, 32 k-points, bands at 14 k-points): 71 s on 16 vCPUs (Intel Xeon).", "Together these used 5.5 vCPU-hours."]}}